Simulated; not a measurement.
{"formula": "CoAg2Zn5", "space_group": "I4/mmm", "property": "orbital make-up of the electronic states", "method": {"name": "r²SCAN, with Löwdin's projections of the states", "program": "our DFT code", "known_error": "In our tests on 61 crystals, our DFT code and VASP agreed within 0.05 eV on a centre and 1 point on a share nine times in ten, but another choice of orbitals often changes a share by 10 to 60% of itself, and typically moves a centre by 0.1 eV, or by 0.3 for an early metal's d and 0.7 for a metal's p."}, "notes": ["Our DFT code projects the states on free atoms' orbitals, made orthogonal by Löwdin's method, and our own script averages over energy, so counts and shares are approximate.", "A shell's centre is the mean energy of the middle 80% of its filled states, over all its element's atoms, and its marks are the means around their 10% and 90% points. Its count includes its share of the bonds, so a formally empty shell has one too.", "In our tests against measurement (in arXiv:1505.05245 and arXiv:2007.11150), r²SCAN put the d states of Zn and Cd 1.6 to 3.2 eV too high.", "Energies are from the Fermi level, and states are counted down to −12 eV, or −17 for Zn 3d. A shell may have gaps between its marks, so its centre is a mean and needn't be a level. Weight in a distant band can pull a mark far out, and the centre too.", "Densities of states are of both spins, and are converged to about 5%, except beside narrow peaks and in dips. Those at the Fermi level are averaged over about 0.1 eV, so beside a steep edge they take in its tail.", "The remaining notes are on the crystal's structure and ground state.", "r²SCAN puts the magnetic metals Cr, Fe and Co too low in energy beside many of their compounds, so one that has been made can seem unstable, most of all where that element is among its competing phases.", "r²SCAN can give a metal moments that are too large, or that the real one lacks, and can choose the wrong order."], "caution": "Some of these results are doubtful; see the notes after them.", "structure": {"cell": {"a": 4.03, "c": 13.992}, "sites": [["Co", "2a", 0, 0, 0], ["Ag", "4e", 0, 0, 0.2423], ["Zn", "2b", 0, 0, 0.5], ["Zn", "8g", 0, 0.5, 0.1135]], "relaxed_in": "r²SCAN", "starting_structure": "a guess, made by putting other elements into a known structure and scaling its cell"}, "values": {"filled_shells": {"Co 3d": {"electrons_per_atom": 8.0, "centre_eV": -2.33, "lower_mark_eV": -3.9, "upper_mark_eV": -0.9}, "Ag 4d": {"electrons_per_atom": 9.9, "centre_eV": -5.44, "lower_mark_eV": -6.9, "upper_mark_eV": -4.3}, "Zn 3d": {"electrons_per_atom": 10.0, "centre_eV": -7.84, "lower_mark_eV": -8.5, "upper_mark_eV": -7.1}}, "states_at_the_fermi_level_per_eV_per_atom": 0.21, "mean_states_per_eV_per_atom_in_ranges_from_the_fermi_level": {"−1.5 to 0 eV": 0.4, "−0.3 to 0 eV": 0.23, "0 to 0.3 eV": 0.26, "0 to 1.5 eV": 0.29}, "shares_at_the_fermi_level_percent": {"Co 3d": 25, "Ag 4d": 3, "Zn 3d": 1, "the rest": 70}, "states_at_the_fermi_level_per_eV_per_atom_of_its_element": {"Co 3d": 0.43, "Ag 4d": 0.027, "Zn 3d": 0.005}}, "ground_state": {"method": "r²SCAN", "program": "our DFT code", "energy_above_hull_meV_per_atom": 36, "magnetic_order": "antiferromagnetic"}, "notes_on_the_results": {"notes": ["Within 1.5 eV of the Fermi level the density of states, per eV and atom and averaged over about 0.1 eV, is highest (0.68) at −1.30 eV. Within 1.5 eV of the Fermi level it is lowest (0.20) at −0.10 eV.", "The rest of the states lies in shells that aren't named, such as most elements' outer s, or in no orbital, as between the atoms. At the Fermi level it is so large that the named shells are a poor description. Most metals' empty p shells aren't projected on, so their neighbours' counts and shares take in part of that weight."]}, "run_times": {"this_property": ["Our DFT code, r²SCAN single point with density of states (16 atoms, 294 k-points, 2,028-point k-mesh for the density of states, spin-polarised): 2.4 min on 16 vCPUs (AMD EPYC)."]}}